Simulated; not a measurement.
{"series": "A molecule breaks one of a surface atom's bonds (the etchant: H₂O₂; the proton's relay: none; the atom's end groups: F; the atom's bonds to the solid: 3; the kind of bond: one to the solid)", "what_changes": "the surface and its site, and where an atom has unlike bonds the one that breaks", "about": "These values are gathered from the members' own records, and the series may have further members that aren't given here. A pair of members is compared in the methods that have both. The methods disagree on it if two put it in opposite orders, each by more than any stated margin, and it's otherwise too close to tell if one is within that margin. Signs are counted likewise. A percentage is null where the mean size is within the margin. Agreement between methods doesn't show that they're right.", "quantities": [{"quantity": "the adsorption energy, in eV", "methods_and_checks": [{"for": ["Si(100)-(2×1), with one H on each dimer atom; site 1; (*Si)₂(*SiH)SiF; bond to *Si (a back bond)"], "about": "Plane-wave PAW DFT on slabs in the DFT code, with no zero-point terms. A learned potential proposed the structures, r²SCAN+rVV10 converged them, and any other method is a single point on those. Where 17 saddles from the same search were set against experiments, mostly for small molecules on silicon and metals, r²SCAN+rVV10's energy from the gas was off by 0.38 eV on average (70% of their mean size), and too low in 16. Against seven measured activation energies of eliminations from silanes, halodisilanes and germanes in the gas, r²SCAN+rVV10 with zero-point terms was off by 0.18 eV on average (8%), and missed our mark on the changes between like reactions (0.28 eV off, or about 100% of their mean size). On those molecules ωB97M-V (7%) and CCSD(T) (5%) met our marks. The highest step of one atom's removal didn't predict the measured activation energies of eight whole etches of Si and SiO₂, and missed our mark. Three of those, all by halogens or their atoms, had a stage for which no path to a stable product was found, and the other five were off by 0.8 eV on average (about 80%). RPBE has no dispersion term, so can put a state that dispersion binds, as it does a large adsorbed molecule, far too high. The methods' agreement is therefore also counted without it."}, {"for": ["Si(100)-(2×1), with one H on each dimer atom; site 1; (*Si)₂(*SiH)SiF; bond to *SiH (a dimer bond)"], "about": "Plane-wave PAW DFT on slabs in the DFT code, with no zero-point terms. A learned potential proposed the structures, r²SCAN+rVV10 converged them, and any other method is a single point on those. Where 17 saddles from the same search were set against experiments, mostly for small molecules on silicon and metals, r²SCAN+rVV10's energy from the gas was off by 0.38 eV on average (70% of their mean size), and too low in 16. Against seven measured activation energies of eliminations from silanes, halodisilanes and germanes in the gas, r²SCAN+rVV10 with zero-point terms was off by 0.18 eV on average (8%), and missed our mark on the changes between like reactions (0.28 eV off, or about 100% of their mean size). On those molecules ωB97M-V (7%) and CCSD(T) (5%) met our marks. The highest step of one atom's removal didn't predict the measured activation energies of eight whole etches of Si and SiO₂, and missed our mark. Three of those, all by halogens or their atoms, had a stage for which no path to a stable product was found, and the other five were off by 0.8 eV on average (about 80%). RPBE has no dispersion term, so can put a state that dispersion binds, as it does a large adsorbed molecule, far too high. The methods' agreement is therefore also counted without it. A value “on a cluster” is a hybrid's on the slab, corrected to the named method on a cluster that is cut from it, and so isn't independent of that hybrid's."}], "members": [{"member": "Si(100)-(2×1), with one H on each dimer atom; site 1; (*Si)₂(*SiH)SiF; bond to *Si (a back bond)", "note": "Its own record lists a doubt. A search for the etchant's first reaction there has a record of its own.", "r²SCAN+rVV10": -0.4, "HSE06-D3(BJ)": -0.35, "rev-vdW-DF2": -0.35, "RPBE": 0.1, "ωB97M-V": -0.41}, {"member": "Si(100)-(2×1), with one H on each dimer atom; site 1; (*Si)₂(*SiH)SiF; bond to *SiH (a dimer bond)", "note": "Its own record lists a doubt.", "r²SCAN+rVV10": -0.41, "CCSD(T) on a cluster": -0.36, "HSE06-D3(BJ)": -0.35, "rev-vdW-DF2": -0.35, "RPBE": 0.1, "ωB97M-V on a cluster": -0.37}], "agreement": {"margin": 0.03, "all methods but RPBE and CCSD(T) on a cluster and ωB97M-V on a cluster": {"on_each_member's_sign": {"agree": 2, "disagree": 0}, "on_each_pair's_order": {"agree": 0, "disagree": 0, "too_close_to_tell": 1}}, "all methods": {"on_each_member's_sign": {"agree": 0, "disagree": 2}, "on_each_pair's_order": {"agree": 0, "disagree": 0, "too_close_to_tell": 1}}, "HSE06-D3(BJ) against r²SCAN+rVV10": {"on_each_member's_sign": {"agree": 2, "disagree": 0}, "on_each_pair's_order": {"agree": 0, "disagree": 0, "too_close_to_tell": 1}, "mean_difference": 0.055, "mean_absolute_difference_as_percent_of_the_mean_size": 13.6, "mean_absolute_difference_in_changes_between_members_as_percent_of_their_mean_size": null}, "rev-vdW-DF2 against r²SCAN+rVV10": {"on_each_member's_sign": {"agree": 2, "disagree": 0}, "on_each_pair's_order": {"agree": 0, "disagree": 0, "too_close_to_tell": 1}, "mean_difference": 0.055, "mean_absolute_difference_as_percent_of_the_mean_size": 13.6, "mean_absolute_difference_in_changes_between_members_as_percent_of_their_mean_size": null}, "RPBE against r²SCAN+rVV10": {"on_each_member's_sign": {"agree": 0, "disagree": 2}, "on_each_pair's_order": {"agree": 0, "disagree": 0, "too_close_to_tell": 1}, "mean_difference": 0.505, "mean_absolute_difference_as_percent_of_the_mean_size": 124.7, "mean_absolute_difference_in_changes_between_members_as_percent_of_their_mean_size": null}}}, {"quantity": "the reaction energy, in eV", "methods_and_checks": [{"for": ["Si(100)-(2×1), with one H on each dimer atom; site 1; (*Si)₂(*SiH)SiF; bond to *Si (a back bond)", "Si(111), with one H on each top Si atom; site 1; (*Si)₃SiF; bond to *Si (a back bond)"], "about": "Plane-wave PAW DFT on slabs in the DFT code, with no zero-point terms. A learned potential proposed the structures, r²SCAN+rVV10 converged them, and any other method is a single point on those. Where 17 saddles from the same search were set against experiments, mostly for small molecules on silicon and metals, r²SCAN+rVV10's energy from the gas was off by 0.38 eV on average (70% of their mean size), and too low in 16. Against seven measured activation energies of eliminations from silanes, halodisilanes and germanes in the gas, r²SCAN+rVV10 with zero-point terms was off by 0.18 eV on average (8%), and missed our mark on the changes between like reactions (0.28 eV off, or about 100% of their mean size). On those molecules ωB97M-V (7%) and CCSD(T) (5%) met our marks. The highest step of one atom's removal didn't predict the measured activation energies of eight whole etches of Si and SiO₂, and missed our mark. Three of those, all by halogens or their atoms, had a stage for which no path to a stable product was found, and the other five were off by 0.8 eV on average (about 80%). RPBE has no dispersion term, so can put a state that dispersion binds, as it does a large adsorbed molecule, far too high. The methods' agreement is therefore also counted without it."}, {"for": ["Si(100)-(2×1), with one H on each dimer atom; site 1; (*Si)₂(*SiH)SiF; bond to *SiH (a dimer bond)"], "about": "Plane-wave PAW DFT on slabs in the DFT code, with no zero-point terms. A learned potential proposed the structures, r²SCAN+rVV10 converged them, and any other method is a single point on those. Where 17 saddles from the same search were set against experiments, mostly for small molecules on silicon and metals, r²SCAN+rVV10's energy from the gas was off by 0.38 eV on average (70% of their mean size), and too low in 16. Against seven measured activation energies of eliminations from silanes, halodisilanes and germanes in the gas, r²SCAN+rVV10 with zero-point terms was off by 0.18 eV on average (8%), and missed our mark on the changes between like reactions (0.28 eV off, or about 100% of their mean size). On those molecules ωB97M-V (7%) and CCSD(T) (5%) met our marks. The highest step of one atom's removal didn't predict the measured activation energies of eight whole etches of Si and SiO₂, and missed our mark. Three of those, all by halogens or their atoms, had a stage for which no path to a stable product was found, and the other five were off by 0.8 eV on average (about 80%). RPBE has no dispersion term, so can put a state that dispersion binds, as it does a large adsorbed molecule, far too high. The methods' agreement is therefore also counted without it. A value “on a cluster” is a hybrid's on the slab, corrected to the named method on a cluster that is cut from it, and so isn't independent of that hybrid's."}], "members": [{"member": "Si(100)-(2×1), with one H on each dimer atom; site 1; (*Si)₂(*SiH)SiF; bond to *Si (a back bond)", "note": "Its own record lists a doubt. A search for the etchant's first reaction there has a record of its own.", "r²SCAN+rVV10": -4.61, "HSE06-D3(BJ)": -4.38, "rev-vdW-DF2": -4.27, "RPBE": -3.45, "ωB97M-V": -4.74}, {"member": "Si(100)-(2×1), with one H on each dimer atom; site 1; (*Si)₂(*SiH)SiF; bond to *SiH (a dimer bond)", "note": "Its own record lists a doubt. It's to the lowest product found. The path's own is -5.34 eV in r²SCAN+rVV10.", "r²SCAN+rVV10": -5.61, "CCSD(T) on a cluster": -5.65, "HSE06-D3(BJ)": -5.42, "rev-vdW-DF2": -5.24, "RPBE": -4.5, "ωB97M-V on a cluster": -5.65}, {"member": "Si(111), with one H on each top Si atom; site 1; (*Si)₃SiF; bond to *Si (a back bond)", "note": "Its own record lists a doubt. A search for the etchant's first reaction there has a record of its own.", "r²SCAN+rVV10": -3.77, "HSE06-D3(BJ)": -3.57, "rev-vdW-DF2": -3.43, "RPBE": -2.52, "ωB97M-V": -3.92}], "agreement": {"margin": 0.03, "all methods but RPBE and CCSD(T) on a cluster and ωB97M-V on a cluster": {"on_each_member's_sign": {"agree": 3, "disagree": 0}, "on_each_pair's_order": {"agree": 3, "disagree": 0}}, "all methods": {"on_each_member's_sign": {"agree": 3, "disagree": 0}, "on_each_pair's_order": {"agree": 3, "disagree": 0}}, "HSE06-D3(BJ) against r²SCAN+rVV10": {"on_each_member's_sign": {"agree": 3, "disagree": 0}, "on_each_pair's_order": {"agree": 3, "disagree": 0}, "mean_difference": 0.207, "mean_absolute_difference_as_percent_of_the_mean_size": 4.4, "mean_absolute_difference_in_changes_between_members_as_percent_of_their_mean_size": 2.2}, "rev-vdW-DF2 against r²SCAN+rVV10": {"on_each_member's_sign": {"agree": 3, "disagree": 0}, "on_each_pair's_order": {"agree": 3, "disagree": 0}, "mean_difference": 0.35, "mean_absolute_difference_as_percent_of_the_mean_size": 7.5, "mean_absolute_difference_in_changes_between_members_as_percent_of_their_mean_size": 1.6}, "ωB97M-V against r²SCAN+rVV10": {"on_each_member's_sign": {"agree": 2, "disagree": 0}, "on_each_pair's_order": {"agree": 1, "disagree": 0}, "mean_difference": -0.14, "mean_absolute_difference_as_percent_of_the_mean_size": 3.3, "mean_absolute_difference_in_changes_between_members_as_percent_of_their_mean_size": 2.4}, "RPBE against r²SCAN+rVV10": {"on_each_member's_sign": {"agree": 3, "disagree": 0}, "on_each_pair's_order": {"agree": 3, "disagree": 0}, "mean_difference": 1.17, "mean_absolute_difference_as_percent_of_the_mean_size": 25.2, "mean_absolute_difference_in_changes_between_members_as_percent_of_their_mean_size": 7.6}}}]}